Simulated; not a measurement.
{"material": "AlN with Sr on 8.33% of the cation sites and Si on 8.33% of the cation sites, stress-free", "series": ["AlN with 4 X on cation sites and 4 Si on cation sites, in a cell of 48 formula units, stress-free: the element X changes", "AlN with 4 Sr on cation sites and 4 X on cation sites, in a cell of 48 formula units, stress-free: the element X changes", "AlN with n Sr on cation sites and n Si on cation sites, in a cell of 48 formula units, stress-free: the number n changes"], "method": "Plane-wave PAW DFT in our DFT code, with static nuclei, in a neutral periodic cell of 48 formula units, Al40Sr4Si4N48. Structures were searched with the learned potential PET-MAD, which also proposed the steps, and relaxed on r²SCAN+rVV10's forces at the k-point (¼, ¼, ¼). Values in r²SCAN, PBEsol and LDA are each relaxed again in that functional, on its own lattice, and HSE06's are single points on the r²SCAN+rVV10 structures. Energies, gaps and charges are taken on four k-points that include Γ, after a search for lower electronic states, which also tries spin in the main method, and in the others if the gap is narrow. A gap is between the last filled and the first empty level there, a defect's included. The smooth cutoff is centred at 570 eV, or 510 eV in HSE06. The cell's size and c/a are free, and it keeps its hexagonal or cubic shape. The cations are in one fixed quasi-random arrangement. Coordinations are Hoppe's effective ones, with their weighted bond lengths. The layered structure is the wurtzite's own cell, relaxed with each column's mean buckling held at zero, so it needn't be a minimum. Rock salt and zinc blende have a quasi-random arrangement of their own. Two cells' levels are lined up by the mean electrostatic potential at their N atoms. There is no vibrational, surface or interface energy.", "known_errors": ["The checks against measurements give mean differences, for r²SCAN+rVV10 unless another method is named. Our marks were set beforehand. A value's is in brackets, and changes between compositions or stresses have to be within 50% of their size, with 80% going the right way.", "The lattice constant a, against AlScN and GaScN films: 0.8% off on 13 values (mark 1%); the changes are 31% off; 9 of 9 go the right way. This met our marks.", "The ratio c/a, against AlScN, AlBN, GaScN and ZnMgO films: 0.9% off on 20 values (mark 1.5%); the changes are 33% off; 12 of 12 go the right way. This met our marks.", "The HSE06 gap, against AlScN, AlBN, AlYN and ZnMgO films: 12% off on 13 values (mark 10%); the changes are 39% off; 7 of 8 go the right way. This missed our marks.", "The dopant's share past which rock salt is lower than wurtzite, against where it first appears in films: 33% off on 4 values (mark 25%). This missed our marks. It's 49% against 35 to 40% in AlScN, 37% against 58% in ZnMgO, and 19% against 30% in AlCrN.", "Other dopants weren't checked, nor the effects of vacancies or strain.", "VASP's r²SCAN+rVV10 differs by 1% on 7 energies (of 339 meV per formula unit on average).", "In undoped crystals, on 33 energies (of 350 meV per formula unit on average), the differences from the RPA are 3% for r²SCAN+rVV10, 5% for r²SCAN, 9% for PBEsol, 6% for LDA and 4% for HSE06.", "A doped cell's stress-free phases are searched twice, the second time harder. So a lower form may remain.", "Another quasi-random arrangement of the dopants changed 36 energies between phases by 5% on average, and 27 meV per formula unit at most."], "energy_over_the_wurtzite_phase_meV_per_formula_unit": {"layered hexagonal (held flat)": {"r²SCAN+rVV10": 319.6, "r²SCAN": 328.5, "PBEsol": 267.1, "LDA": 268.4, "HSE06": 312.7, "methods_agree_on_the_sign": "yes"}, "rock salt": {"r²SCAN+rVV10": 455.5, "r²SCAN": 489.9, "PBEsol": 352.5, "LDA": 347.6, "HSE06": 449.6, "methods_agree_on_the_sign": "yes"}, "zinc blende": {"r²SCAN+rVV10": 26.8, "r²SCAN": 27.1, "PBEsol": 25.7, "LDA": 25.8, "HSE06": 30.6, "methods_agree_on_the_sign": "yes"}}, "lowest_of_these": {"r²SCAN+rVV10": "wurtzite", "r²SCAN": "wurtzite", "PBEsol": "wurtzite", "LDA": "wurtzite", "HSE06": "wurtzite"}, "changes": {"from": "AlN, stress-free", "the layered hexagonal (held flat) phase's energy over the wurtzite phase's, in meV per formula unit": {"r²SCAN+rVV10": 102.2, "r²SCAN": 101.1, "PBEsol": 82.4, "LDA": 87.2, "HSE06": 96.8, "methods_agree_on_the_sign": "yes"}, "the rock salt phase's energy over the wurtzite phase's, in meV per formula unit": {"r²SCAN+rVV10": 154.6, "r²SCAN": 147.7, "PBEsol": 143.8, "LDA": 153.6, "HSE06": 159.2, "methods_agree_on_the_sign": "yes"}, "the zinc blende phase's energy over the wurtzite phase's, in meV per formula unit": {"r²SCAN+rVV10": -21.1, "r²SCAN": -21.2, "PBEsol": -18.8, "LDA": -19.3, "HSE06": -21.7, "methods_agree_on_the_sign": "yes"}, "the wurtzite phase's gap, in eV": {"r²SCAN+rVV10": -1.55, "r²SCAN": -1.55, "PBEsol": -1.4, "LDA": -1.48, "HSE06": -1.51, "methods_agree_on_the_sign": "yes"}, "the wurtzite phase's last filled and first empty levels, in eV": {"HSE06": [0.9, -0.61]}}, "phases": {"wurtzite": {"search": "PET-MAD relaxed 51 starts, of which 51 kept this phase, and r²SCAN+rVV10 refined 2.", "r²SCAN+rVV10": {"a_A": 3.154, "c_A": 5.076, "c_over_a": 1.609, "mean_u": 0.3812, "least_and_most_buckling_of_a_column_A": [0.28, 0.76], "volume_per_cation_site_A3": 21.86, "by_element": {"Al": {"coordination": 3.9, "bond_A": 1.897, "bader_charge_e": 2.49}, "Sr": {"coordination": 4.1, "bond_A": 2.344, "bader_charge_e": 1.4}, "Si": {"coordination": 3.9, "bond_A": 1.789, "bader_charge_e": 3.12}, "N": {"coordination": 3.6, "bond_A": 1.886, "bader_charge_e": -2.45}}}, "r²SCAN": {"a_A": 3.159, "c_A": 5.083}, "PBEsol": {"a_A": 3.162, "c_A": 5.081}, "LDA": {"a_A": 3.136, "c_A": 5.041}, "gap_eV": {"r²SCAN+rVV10": 3.34, "r²SCAN": 3.35, "PBEsol": 2.71, "LDA": 2.94, "HSE06": 4.12}}, "layered hexagonal (held flat)": {"r²SCAN+rVV10": {"a_A": 3.362, "c_A": 4.252, "c_over_a": 1.265, "mean_u": 0.5, "least_and_most_buckling_of_a_column_A": [0.0, 0.0], "volume_per_cation_site_A3": 20.8, "by_element": {"Al": {"coordination": 4.3, "bond_A": 1.95, "bader_charge_e": 2.51}, "Sr": {"coordination": 4.9, "bond_A": 2.304, "bader_charge_e": 1.36}, "Si": {"coordination": 4.8, "bond_A": 1.871, "bader_charge_e": 3.12}, "N": {"coordination": 4.1, "bond_A": 1.942, "bader_charge_e": -2.46}}}, "r²SCAN": {"a_A": 3.366, "c_A": 4.259}, "PBEsol": {"a_A": 3.374, "c_A": 4.246}, "LDA": {"a_A": 3.348, "c_A": 4.206}, "gap_eV": {"r²SCAN+rVV10": 3.13, "r²SCAN": 3.14, "PBEsol": 2.58, "LDA": 2.8, "HSE06": 3.85}, "last_filled_and_first_empty_levels'_shifts_from_the_wurtzite_phase_eV": {"HSE06": [0.41, 0.14]}}, "rock salt": {"search": "PET-MAD relaxed 51 starts, of which 51 kept this phase, and r²SCAN+rVV10 refined 5.", "r²SCAN+rVV10": {"a_A": 4.183, "volume_per_cation_site_A3": 18.3, "by_element": {"Al": {"coordination": 5.3, "bond_A": 2.02, "bader_charge_e": 2.52}, "Si": {"coordination": 4.6, "bond_A": 1.836, "bader_charge_e": 3.11}, "Sr": {"coordination": 6.2, "bond_A": 2.386, "bader_charge_e": 1.39}, "N": {"coordination": 4.8, "bond_A": 1.999, "bader_charge_e": -2.48}}}, "r²SCAN": {"a_A": 4.209}, "PBEsol": {"a_A": 4.174}, "LDA": {"a_A": 4.138}, "gap_eV": {"r²SCAN+rVV10": 3.72, "r²SCAN": 3.63, "PBEsol": 3.26, "LDA": 3.39, "HSE06": 4.44}, "last_filled_and_first_empty_levels'_shifts_from_the_wurtzite_phase_eV": {"HSE06": [0.14, 0.47]}}, "zinc blende": {"search": "PET-MAD relaxed 51 starts, of which 51 kept this phase, and r²SCAN+rVV10 refined 2.", "r²SCAN+rVV10": {"a_A": 4.44, "volume_per_cation_site_A3": 21.88, "by_element": {"Al": {"coordination": 3.9, "bond_A": 1.899, "bader_charge_e": 2.48}, "Si": {"coordination": 3.9, "bond_A": 1.786, "bader_charge_e": 3.11}, "Sr": {"coordination": 4.0, "bond_A": 2.34, "bader_charge_e": 1.4}, "N": {"coordination": 3.6, "bond_A": 1.886, "bader_charge_e": -2.45}}}, "r²SCAN": {"a_A": 4.446}, "PBEsol": {"a_A": 4.449}, "LDA": {"a_A": 4.413}, "gap_eV": {"r²SCAN+rVV10": 2.63, "r²SCAN": 2.67, "PBEsol": 2.07, "LDA": 2.1, "HSE06": 3.33}, "last_filled_and_first_empty_levels'_shifts_from_the_wurtzite_phase_eV": {"HSE06": [0.25, -0.55]}}}, "r²SCAN+rVV10_structure_of_the_wurtzite_phase": {"cell_A": [[9.461, 0.0, 0.0], [0.0, 10.925, 0.0], [0.0, 0.0, 10.152]], "fractional_positions": {"Al": "0.0009 0.9968 0.9997; 0.1642 0.2492 0.9959; 0.9991 0.1673 0.2466; 0.1594 0.4109 0.2525; 0.9973 0.9990 0.4985; 0.1650 0.2556 0.4982; 0.9955 0.1676 0.7472; 0.1639 0.4103 0.7407; 0.0046 0.4994 0.9947; 0.1669 0.7476 0.0108; 0.9967 0.6627 0.2538; 0.1639 0.9177 0.2456; 0.9986 0.5019 0.5023; 0.1503 0.7521 0.4951; 0.9985 0.6692 0.7485; 0.1544 0.9169 0.7617; 0.3326 0.9926 0.9830; 0.5000 0.2565 0.0129; 0.3306 0.1681 0.2427; 0.4995 0.4168 0.2302; 0.4933 0.2544 0.4905; 0.3322 0.1603 0.7584; 0.3248 0.5005 0.0222; 0.4997 0.7385 0.0094; 0.5044 0.9199 0.2535; 0.5127 0.7490 0.4939; 0.5056 0.9110 0.7577; 0.8300 0.2636 0.9899; 0.6664 0.1669 0.2608; 0.6687 0.9974 0.5014; 0.8348 0.2490 0.4976; 0.6639 0.1701 0.7354; 0.8385 0.4218 0.7450; 0.6753 0.5050 0.0098; 0.8382 0.7461 0.9937; 0.8327 0.9190 0.2606; 0.6689 0.5010 0.4932; 0.8354 0.7506 0.5029; 0.6780 0.6704 0.7435; 0.8422 0.9138 0.7446", "Sr": "0.3303 0.0069 0.5128; 0.5060 0.4077 0.7705; 0.3333 0.6686 0.7529; 0.6728 0.0136 0.9888", "Si": "0.3301 0.6610 0.2538; 0.3281 0.4932 0.4886; 0.8384 0.4170 0.2518; 0.6735 0.6656 0.2561", "N": "0.9938 0.0014 0.1874; 0.1610 0.2516 0.1823; 0.9997 0.1684 0.4354; 0.1625 0.4233 0.4353; 0.0008 0.0068 0.6868; 0.1640 0.2436 0.6898; 0.9928 0.1676 0.9390; 0.1717 0.4163 0.9367; 0.9911 0.4942 0.1906; 0.1725 0.7407 0.2018; 0.9921 0.6605 0.4371; 0.1364 0.9040 0.4222; 0.0037 0.5007 0.6893; 0.1360 0.7677 0.6758; 0.0065 0.6622 0.9435; 0.1618 0.9105 0.9531; 0.3346 0.9971 0.1895; 0.5046 0.2448 0.1967; 0.3258 0.2025 0.4183; 0.4949 0.4277 0.4316; 0.3290 0.9919 0.7456; 0.4894 0.2157 0.6671; 0.3366 0.1727 0.9479; 0.4995 0.4281 0.0138; 0.3199 0.5054 0.2098; 0.5048 0.7297 0.2039; 0.3316 0.6576 0.4335; 0.5235 0.9026 0.4307; 0.3115 0.4790 0.6509; 0.5342 0.7616 0.6718; 0.3300 0.6607 0.9847; 0.4827 0.8898 0.9411; 0.6715 0.0031 0.2182; 0.8300 0.2646 0.1895; 0.6678 0.1706 0.4448; 0.8363 0.4147 0.4259; 0.6729 0.0003 0.6985; 0.8351 0.2565 0.6833; 0.6584 0.2185 0.9148; 0.8372 0.4273 0.9368; 0.6877 0.5080 0.2026; 0.8239 0.7459 0.1926; 0.6749 0.6634 0.4265; 0.8341 0.9150 0.4473; 0.6948 0.5137 0.6717; 0.8385 0.7500 0.6875; 0.6681 0.6633 0.9395; 0.8652 0.8980 0.9258"}}, "run_times": ["one phase's search with PET-MAD, and its r²SCAN+rVV10 relaxations in our DFT code, 6 runs (96 atoms): 162 to 352 s each on 4 vCPUs (AMD EPYC).", "one route's r²SCAN+rVV10 relaxations and elastic bands in our DFT code, with starts and steps from PET-MAD (96 atoms): 697 s on 4 vCPUs (AMD EPYC).", "r²SCAN+rVV10 single points in our DFT code, with a search for lower electronic states and Bader charges (96 atoms): 260 s on 8 vCPUs (AMD EPYC).", "the phases, bands and saddle relaxed again in r²SCAN, in our DFT code, with steps from PET-MAD (96 atoms): 541 s on 8 vCPUs (AMD EPYC 9755).", "r²SCAN single points in our DFT code, with a search for lower electronic states (96 atoms): 92 s on 8 vCPUs (AMD EPYC 9755).", "the phases, bands and saddle relaxed again in PBEsol, in our DFT code, with steps from PET-MAD (96 atoms): 321 s on 8 vCPUs (AMD EPYC 9755).", "PBEsol single points in our DFT code, with a search for lower electronic states (96 atoms): 70 s on 8 vCPUs (AMD EPYC 9755).", "the phases, bands and saddle relaxed again in LDA, in our DFT code, with steps from PET-MAD (96 atoms): 297 s on 8 vCPUs (AMD EPYC 9755).", "LDA single points in our DFT code, with a search for lower electronic states (96 atoms): 69 s on 8 vCPUs (AMD EPYC 9755).", "HSE06 single points in our DFT code, with a search for lower electronic states (96 atoms): 31 s on one H100."]}